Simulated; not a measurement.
{"formula": "Cu15Al4Sn", "space_group": "P4/mmm", "property": "optical response and colour of a metal", "method": {"name": "r²SCAN", "program": "dft", "known_error": "In our tests on 21 metals, its reflectance near 633 nm missed the measured one by 4 percentage points in the median, but by 19 to 28 in copper, TiN and AuAl₂, and in an earlier test by 38 in VN."}, "notes": ["The spectrum is that of independent particles, without local fields or spin–orbit coupling. The free electrons' damping isn't calculated, but taken as 0.1 eV. The transitions between bands are smeared by 0.1 eV, and their lifetimes, which would smooth peaks and dips, are left out.", "A reflectance is a flat surface's at normal incidence, and the colour is that of its mirror reflection in daylight. They and ε are means over polarisations. The film is free-standing and has that mean ε, and the sunlight is AM1.5G. The sphere is far smaller than the wavelength, and a value for a range is a mean over photon energy.", "r²SCAN puts the filled d bands of Cu too high, so any transitions from them begin too low, in a true metal by some tenths of an eV.", "The lowest plasmon is taken as the first energy at which ε₁ rises through zero with an ε₂ under 2, or under 5 if that zero is sharp. The strongest peak of energy loss can lie far higher. Over 8 eV ε₁ often grazes zero, so the plasmon can be many eV wide, and another zero could have counted. Its energy hasn't been tested against measurement.", "The remaining notes are on the crystal's structure and ground state.", "r²SCAN puts grey tin, the reference for Sn, about 0.1 eV per atom too far below white tin, the metal (against the real difference in Mehl et al., arXiv:2010.07168). So a metal's formation energy can be about 0.1 eV too high for each Sn atom, as our fit to measured intermetallics also finds, with a wide scatter. That changes its energy above the hull only where elemental Sn is a competing phase."], "values": {"unscreened_plasma_energy_of_free_electrons_eV": 7.64, "least_unscreened_plasma_energy_over_polarisations_eV": 6.8, "polarisation_of_plasmon_and_onset": "across c", "lowest_plasmon_eV": 16.38, "interband_onset_eV": null, "reflectance_percent": {"450 nm": 53, "550 nm": 51, "633 nm": 71, "650 nm": 74}, "permittivity_at_633_nm": {"ε1": -10, "ε2": 7.6}, "interband_ε2": {"0.5 eV": 58, "0.75 eV": 20, "1 eV": 7.2, "1.25 eV": 4.6, "1.5 eV": 4.4, "2 eV": 6.8, "3 eV": 11, "5 eV": 7.1}, "plasmonic_quality_−ε1/ε2_at_633_nm": 1.3, "colour_CIELAB": {"L*": 80, "a*": 10, "b*": 3, "C*": 10}, "sunlight_absorbed_by_an_opaque_piece_percent": 23, "daylight_through_a_10_nm_film_percent": 40, "width_of_hyperbolic_range_eV": 0.0, "absorption_of_a_small_sphere_in_water_um2_per_um3": {"400 to 700 nm": 23, "700 to 1350 nm": 2.0}, "mean_interband_ε2_from_800_to_2500_nm": 15}, "structure": {"cell": {"a": 3.715, "c": 18.053}, "sites": [["Cu", "1a", 0, 0, 0], ["Cu", "2e", 0, 0.5, 0.5], ["Cu", "2g", 0, 0, 0.207], ["Cu", "2g", 0, 0, 0.4025], ["Cu", "4i", 0, 0.5, 0.1092], ["Cu", "4i", 0, 0.5, 0.3052], ["Al", "2h", 0.5, 0.5, 0.2075], ["Al", "2h", 0.5, 0.5, 0.4028], ["Sn", "1c", 0.5, 0.5, 0]], "relaxed_in": "r²SCAN", "starting_structure": "a calculated one from the Alexandria database"}, "ground_state": {"method": "r²SCAN", "program": "dft", "energy_above_hull_meV_per_atom": 31, "magnetic_order": "none"}, "notes_on_the_results": {"notes": ["The free electrons' plasma energy is 7.64 eV (8.0 across c and 6.8 along c). The plasmon is given for light polarised across c, where the crystal conducts best. With the transitions between bands, the lowest plasmon lies at 16.38 eV, where that polarisation's ε₁ rises through zero and ε₂, with the free electrons' part, is 0.94.", "Up to 8 eV, the mean ε₂ of the transitions between bands has local peaks of 11 at 2.6 eV and 7.2 at 4.8 eV. For light polarised across c, the ε₂ of the transitions between bands is already over 1 at 0.3 eV, the lowest energy that is looked at, so no onset is given. A clear window, in which it stays under 1 just above the plasmon, is looked for only where the plasmon lies under 5 eV.", "At 633 nm, depending on the polarisation, it reflects 70% across c and 75% along c, a contrast of 5 points.", "Between 0.5 and 5 eV, a small sphere of it in water absorbs with its most prominent peak at 4.22 eV, where its cross-section for each volume is 77 μm² per μm³ and ε is −3.2 + 5.5i for the polarisation that absorbs most. The sphere's plasmon needs ε₁ near −3.5 and a small ε₂."]}, "run_times": {"this_property": ["r²SCAN single point with independent-particle optics (20 atoms, 256 k-points, 128-point k-mesh for the optics, 240 bands, k·p interpolation between the k-points): 3.9 min on 4 vCPUs (Intel Xeon)."]}}